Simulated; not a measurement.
{"formula": "TiCl2", "space_group": "P-3m1", "property": "one free layer's structure and bands, and the energy to peel it off the crystal", "method": {"name": "r²SCAN+U+rVV10 (U = 1.4 eV on Ti), with HSE06 for the gap that is marked so", "program": "dft", "known_error": "Layers with moments or a Hubbard U are all but untested against measurement, and in our tests of r²SCAN+rVV10 on others its exfoliation energies lay within the wide scatter of measurements for three crystals and 35% under the one measurement for a fourth, the gaps of 11 monolayers were on average a fifth narrower than tunnelling spectra give on a substrate (which itself narrows them), and the ionisation energies of three dichalcogenides were within 0.15 eV of the usual values on a substrate, so that with the narrow gaps their affinities came out 0.4 to 0.6 eV too large, while wide-gap BN's ionisation energy was 1.5 eV too small. Those tests were all without HSE06."}, "notes": ["The gap is called direct or indirect in the zone of the layer's magnetic cell.", "X lies along the layer's a, and Y along its b.", "The layer's gap and levels depend on the Hubbard U, and on the program: in our tests on three such layers, two programs' gaps differed by 0.03 to 0.5 eV.", "The layer's values leave out spin–orbit coupling.", "The free layer keeps the order of spins that it has within the crystal, and no other was tried.", "The crystal's spins or orbitals distort it. The bulk structure given here averages that out, but the layer keeps it, and its strain and contacts are counted from the distorted crystal.", "The shortest contact between the crystal's layers is Cl–Cl.", "The layer was relaxed with about 14 Å of vacuum between its images, keeping its symmetry, and wasn't tested for distortions or unstable vibrations. Its cell is converged to about 0.3% by its stress, with any steps made between relaxations in fixed cells.", "The space group and the ground state are the bulk crystal's, as are the sizes of the errors in the later notes, though their warnings about the method hold for the layer too.", "The remaining notes are on the crystal's structure and ground state.", "In our tests on five chlorides and bromides, the gap in r²SCAN with a U was up to 1.5 eV too narrow.", "r²SCAN+U+rVV10 can choose the wrong magnetic order, or give one to a crystal that really has none."], "caution": "Some of these results are doubtful; see the notes after them.", "structure": {"free_layer": {"layer_group_in_its_standard_setting": "c2/m11", "cell": {"a": 3.719, "b": 6.393, "gamma": 90.0}, "columns": ["element", "x", "y", "height_Å", "moment_within_its_sphere_μB"], "atoms": [["Ti", 0.0, 0.0, 0.0, 1.54], ["Ti", 0.5, 0.5, 0.0, -1.54], ["Cl", 0.0, 0.6643, -1.402, 0.0], ["Cl", 0.5, 0.1643, -1.402, 0.0], ["Cl", 0.0, 0.3357, 1.402, 0.0], ["Cl", 0.5, 0.8357, 1.402, 0.0]], "relaxed_in": "r²SCAN+U+rVV10 (U = 1.4 eV on Ti)"}, "bulk_crystal": {"cell": {"a": 3.705, "c": 5.792}, "sites": [["Ti", "1a", 0, 0, 0], ["Cl", "2d", "1/3", "2/3", 0.2416]], "relaxed_in": "r²SCAN+U+rVV10 (U = 1.4 eV on Ti)", "starting_structure": "a calculated one from the Materials Project"}}, "values": {"exfoliation_energy_meV_per_Å2": 12.6, "exfoliation_energy_meV_per_atom": 50, "layer_band_gap_eV": 2.13, "layer_gap_is_direct": false, "layer_least_direct_gap_eV": 2.31, "layer_valence_top_at": "X", "layer_conduction_bottom_at": "Γ", "layer_band_gap_hse06_eV": 2.68, "layer_ionisation_energy_eV": 5.26, "layer_electron_affinity_eV": 3.13, "layer_magnetic_order": "antiferromagnetic", "layer_thickness_between_outermost_nuclei_Å": 2.8, "layer_strain_when_freed_percent": 0.0, "layer_spacing_in_the_crystal_Å": 5.79, "shortest_contact_between_layers_Å": 3.68}, "ground_state": {"method": "r²SCAN+U+rVV10", "program": "dft", "energy_above_hull_meV_per_atom": 0, "magnetic_order": "antiferromagnetic", "kind_of_order_is_decided_in_this_method": false}, "notes_on_the_results": {"notes": ["Where the edges lie is less sure than the gap, since other valleys may come close.", "In HSE06, by the DFT code, at the same positions and without spin–orbit coupling, the layer's gap is 2.68 eV. The crystal's gap in HSE06 is 2.61 eV.", "The cell given is the layer's magnetic one, with 2 times the area of its chemical cell.", "Its electrons with a Hubbard U keep the orbitals that they fill in the crystal.", "The remaining notes are on the crystal's structure and ground state.", "The crystal's relaxation moved far from the starting structure.", "The lowest calculated mixture of competing phases rests on the fitted energy of Ti, with which that metal's compounds are usually off by 0.1 eV for each of its atoms, and seldom by over 0.3. Alloys and other metal-rich compounds of Ti are left out in r²SCAN+U+rVV10, and one of them might lower the mixture.", "The magnetic order is undecided, since the states that were compared may fill their orbitals differently.", "In its magnetic order, a distortion strains the crystal by up to 0.6%, which is averaged out in the structure that is given."]}, "run_times": {"this_property": ["r²SCAN+U+rVV10 single point, 7 runs (6 atoms, spin-polarised): from 11 s (120 k-points) to 32 s (24 k-points, cell with vacuum) on 4 vCPUs (AMD EPYC), summing to 2.1 min.", "r²SCAN+U+rVV10 relaxation in a fixed cell, 3 runs (6 atoms, 24 k-points, spin-polarised, cell with vacuum, 3 steps): 11 to 13 s each on 16 vCPUs (AMD EPYC), summing to 35 s.", "r²SCAN+U+rVV10 single point with band energies, 2 runs (6 atoms, 24 k-points, spin-polarised, cell with vacuum): 14 s (bands at 46 k-points) and 23 s (bands at 68 k-points) on 16 vCPUs (AMD EPYC).", "HSE06 single point with band energies, 2 runs (6 atoms, spin-polarised): 23 s (54 k-points, bands at 5 k-points) and 25 s (18 k-points, bands at 4 k-points, cell with vacuum) on 16 vCPUs (AMD EPYC).", "Together these used 41 vCPU-minutes."]}}